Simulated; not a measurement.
{"formula": "KAuCl4", "space_group": "P2_1/c", "property": "Mössbauer parameters", "of": {"nucleus": "197Au"}, "method": {"name": "r²SCAN+rVV10", "program": "dft", "known_error": "Those of linear gold(I) were 11 to 38% too small, and those of square-planar gold(III) up to 1.9 mm/s off, most of all where the measured one is near zero."}, "notes": ["Spin–orbit coupling is left out, which can move the gradients at and beside Au. In our tests it moved some heavy elements' by next to nothing, and Bi's in Bi₂Se₃ by over half.", "Where the asymmetry is near 1, the signs and Vzz's axis say little.", "The remaining notes are on the crystal's structure and ground state.", "In our tests on compounds of Rh, Ir, Pd, Pt or Au with oxygen or a halogen, the gap in r²SCAN+rVV10 was typically 30 to 50% narrower than HSE06's, which may itself be too wide."], "structure": {"cell": {"a": 8.537, "b": 6.308, "c": 12.076, "beta": 96.08}, "sites": [["K", "4e", 0.2085, 0.0504, 0.6816], ["Au", "2a", 0, 0, 0], ["Au", "2b", 0.5, 0, 0], ["Cl", "4e", 0.0995, 0.5494, 0.6831], ["Cl", "4e", 0.1334, 0.7035, 0.9512], ["Cl", "4e", 0.3275, 0.2415, 0.4287], ["Cl", "4e", 0.4921, 0.6587, 0.3281]], "relaxed_in": "r²SCAN+rVV10", "starting_structure": "a measured one from the Crystallography Open Database"}, "values": {"sites": {"Au1": {"isomer_shift_mm_per_s": null, "quadrupole_splitting_mm_per_s": 0.16, "Vzz_1e21_V_per_m2": 1.32, "asymmetry": 0.89, "Vzz_axis": "at 75° to its shortest bond (to Cl)"}, "Au2": {"isomer_shift_mm_per_s": null, "quadrupole_splitting_mm_per_s": -0.2, "Vzz_1e21_V_per_m2": -1.73, "asymmetry": 0.81, "Vzz_axis": "at 15° to its shortest bond (to Cl)"}}}, "ground_state": {"method": "r²SCAN+rVV10", "program": "dft", "energy_above_hull_meV_per_atom": 0, "magnetic_order": "none"}, "notes_on_the_results": {"notes": ["The parameters are for atoms at rest. Velocities are for the γ ray of 77.3 keV. The splitting has the sign of eQVzz, for the ground level's tabulated quadrupole moment Q of +547 mb (Stone, IAEA, INDC(NDS)-0833, 2021). A site's number counts its element's sites in the structure's order.", "At Au1 the isomer shift comes out as +0.52 mm/s.", "At Au2 the isomer shift comes out as +0.59 mm/s.", "By Löwdin's projections in the DFT code, Au1's d orbitals hold 9.24 electrons, and dxy + dx²−y² − (dxz + dyz)/2 − dz² is +0.19, with z along the axis of Vzz; Au2's d orbitals hold 9.23 electrons, and dxy + dx²−y² − (dxz + dyz)/2 − dz² is +0.30, with z along the axis of Vzz. These counts move charge from anions to cations, so they compare only between sites with like neighbours, and to about 0.03 electron. A positive imbalance makes Vzz more positive, but uneven p orbitals, which aren't counted, often outweigh it.", "The isomer shift is against a source in Pt, from the density at the nucleus by a straight line that is fitted to the measured shifts of 12 sites. It misses those by nearly a fifth of their range, so the shift isn't given as a value."]}, "run_times": {"this_property": ["r²SCAN+rVV10 single point with electric field gradients (24 atoms, 60 k-points): 26 s on 4 vCPUs (Intel Xeon).", "r²SCAN+rVV10 single point (24 atoms, 60 k-points): 21 s on 16 vCPUs (AMD EPYC).", "Together these used 7.3 vCPU-minutes."]}}